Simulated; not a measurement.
{"material": "amorphous SiO₂/largely crystalline HfO₂ with an oxide layer of Tb", "family": "dipole layers between amorphous silica and largely crystalline hafnia", "design": {"dopant": "Tb", "codopant": null, "share": 50}, "added_cations_1e14_per_cm2": {"Tb": 7.26}, "method": "Learned potentials made this structure. NEP89 quenched the two films, and PET-MAD relaxed them, and then, with every mass set to 25 u, melted the middle of the stack at 5000 K, held it at 3200 K for 4.5 ps, cooled it to 1400 K in 9 ps and then to 100 K, and relaxed it. r²SCAN in our DFT code at 500 eV (PAW, Γ point, dipole correction) then relaxed it for up to 12 steps, towards 0.12 eV/Å. Atoms tagged 0 stayed where the potentials put them, and those tagged 2 moved as one body. The undoped stacks' and crystalline oxides' values were calculated beforehand in our DFT code, with the same PAW files. A threshold shift is the vacuum step of a blank, which is the same stack with a layer of HfO₂, less this stack's. The learned potential is poor for open 4f shells, so it melted Y in place of Tb, and only the DFT relaxation tells the two apart. There Tb is trivalent, with its 4f electrons held in the core, so their levels are left out of the gap.", "check_against_measurements": "This method missed its check: for six elements, differences between mean shifts were 0.32 V off, where 0.25 was allowed and predicting no change gives 0.44. That supports a large change's direction, and not its size. The other quantities are unchecked. No measured shift was compared for Tb.", "limits": "There is no silicon channel, gate metal or fixed charge, and the layer was put at the interface by hand. The potentials have no explicit long-range electrostatics. PET-MAD's energies favour large dipoles more than r²SCAN's do, so it probably exaggerates differences between layers. The slab's free faces can set its gap. The melt's height is fixed by an assumed volume for each oxide, which the added thickness mostly repeats.", "note": "This is one small glass. Its step scatters from glass to glass by 0.6 to 1.2 V, depending on the layer, so only the mean of many is a prediction. A state's shares are as our DFT code divides it among the atoms, and another division would give other shares.", "caution": "Some of these results are doubtful; see the notes after them.", "zero_of_the_shifts": "The blank only adds HfO₂ to HfO₂, which should shift nothing, yet its vacuum step lies 0.26 ± 0.05 V from that of the stack with no layer, for an unknown cause. So the zero of these shifts is unsure by about that much, and those from the blank were mostly more negative than the measured ones.", "threshold_shift_of_all_cells_V": {"mean": -0.387, "standard_error": 0.08, "cells": 128, "mean_from_the_stack_with_no_layer": -0.123}, "r2SCAN": {"vacuum_step_hafnia_less_silica_eV": -1.862, "slab_gap_eV": 4.102, "highest_filled_state_shares": {"O": 0.95, "Si": 0.03, "Hf": 0.01, "Tb": 0.01}, "lowest_empty_state_shares": {"O": 0.44, "Si": 0.0, "Hf": 0.46, "Tb": 0.11}, "threshold_shift_V": 0.864, "largest_force_left_eV_per_angstrom": 0.364, "dopants": {"Tb": {"effective_coordination_number": 5.18, "oxygen_bond_angstrom": 2.261, "share_of_its_oxygens_on_Si": 0.53, "share_of_its_oxygens_on_Hf": 0.62}}, "Si_O_Si_bridges": 38, "oxygens_on_one_Si": 20, "O_O_bonds": 0}, "structure_from_the_learned_potentials": {"cell_angstrom": [10.5, 10.5, 30.0], "elements": "O O Si Si Si Si O Si O O O Si O O O O O O O O Si Si Si Si O O O O O O O Si O O O O O O Si O Si O O O Si Si Si Si O O Si Si Si O O O Si O O O O O O Si Si Si O O O O O O Hf O O O Hf O Hf O O Hf Hf O Hf O O O O Hf O Hf Hf O O O O O O O O O O O O O O O O Hf O O Hf Hf O Hf O O O O Hf Hf Hf O Hf Hf Hf Hf O O O O O O Hf O O O O Hf Hf O O Hf O O O Tb Tb O Tb O Tb O O O Tb Tb O O Tb O Tb O", "tags": "01000011111001110101001001000010001001101101101111101111101100010011000011211122222122212221112211222121211111121222211212121221121122211211212111111111111111111111", "positions_angstrom": [[1.488, 1.186, 7.221], [9.249, 9.144, 10.985], [5.208, 3.607, 6.565], [2.001, 6.512, 8.786], [0.108, 1.765, 7.915], [2.524, 10.424, 6.995], [1.072, 3.156, 10.935], [8.137, 8.652, 12.245], [3.097, 9.536, 13.129], [6.854, 3.161, 19.967], [6.566, 2.127, 12.241], [10.142, 4.735, 8.215], [2.964, 9.984, 8.514], [2.232, 2.511, 16.632], [5.857, 9.285, 14.342], [8.903, 9.407, 13.46], [0.076, 7.246, 5.421], [8.899, 3.168, 11.671], [6.92, 10.474, 6.434], [5.222, 4.346, 12.479], [5.449, 0.636, 6.767], [6.545, 5.991, 6.707], [4.208, 5.429, 11.806], [3.738, 6.014, 6.43], [5.057, 3.62, 8.181], [6.698, 3.695, 10.113], [7.717, 6.801, 5.951], [5.443, 2.107, 6.088], [2.614, 6.814, 5.597], [1.752, 9.341, 6.063], [2.013, 6.987, 10.324], [5.653, 4.68, 9.245], [9.348, 0.839, 7.406], [1.266, 7.563, 7.79], [4.591, 9.677, 10.519], [9.539, 5.99, 7.395], [3.376, 6.123, 8.015], [4.0, 0.681, 15.228], [10.143, 3.957, 10.952], [9.103, 8.836, 6.536], [0.46, 7.837, 16.978], [0.402, 1.349, 9.454], [10.342, 3.314, 7.435], [7.373, 7.357, 12.724], [7.516, 2.581, 10.996], [9.23, 7.217, 6.351], [5.347, 2.822, 13.079], [5.011, 9.958, 15.532], [4.602, 5.376, 10.235], [9.357, 4.288, 9.543], [1.633, 1.66, 10.522], [4.172, 0.146, 9.393], [1.431, 6.242, 11.712], [1.436, 0.755, 11.862], [0.052, 5.383, 11.584], [1.114, 7.392, 12.743], [8.037, 1.519, 17.533], [7.96, 9.428, 8.631], [3.175, 1.468, 9.971], [7.004, 9.535, 11.364], [6.523, 4.466, 6.139], [3.907, 4.44, 6.002], [3.986, 0.092, 6.248], [8.043, 10.047, 10.16], [1.427, 7.761, 6.173], [8.323, 10.082, 7.204], [5.681, 3.197, 14.607], [2.641, 5.193, 12.064], [5.176, 6.732, 6.24], [1.083, 5.178, 8.826], [6.45, 5.825, 8.357], [5.37, 0.556, 8.387], [7.966, 7.206, 20.493], [4.322, 8.954, 16.604], [7.593, 4.242, 22.756], [7.843, 5.863, 18.907], [3.644, 7.035, 16.879], [9.386, 5.563, 20.919], [7.594, 8.022, 24.135], [0.598, 6.776, 22.554], [4.093, 4.247, 22.766], [5.844, 5.358, 23.039], [4.091, 8.025, 24.141], [9.49, 0.181, 20.87], [5.844, 0.114, 23.048], [0.593, 4.246, 22.765], [9.343, 1.476, 24.528], [1.788, 7.462, 16.187], [2.342, 1.481, 24.535], [4.093, 2.777, 24.159], [5.843, 1.478, 24.526], [0.702, 6.336, 20.054], [8.802, 4.072, 19.533], [7.421, 0.406, 18.624], [2.343, 9.174, 24.572], [2.343, 3.926, 24.579], [0.913, 0.965, 18.934], [2.126, 0.207, 20.971], [9.34, 3.922, 24.577], [0.596, 9.5, 22.756], [4.085, 1.528, 22.572], [1.021, 0.232, 14.609], [2.342, 6.731, 24.519], [9.75, 8.017, 20.18], [7.592, 1.524, 22.57], [9.212, 2.866, 21.021], [4.581, 4.013, 18.101], [4.636, 0.793, 18.43], [5.436, 5.653, 20.759], [2.697, 0.812, 13.638], [10.384, 6.628, 17.961], [4.081, 6.776, 22.555], [8.304, 6.732, 17.093], [0.595, 8.024, 24.14], [5.845, 9.17, 24.567], [2.343, 0.12, 23.053], [7.593, 9.496, 22.749], [2.394, 5.551, 20.928], [4.896, 7.305, 18.48], [4.091, 9.501, 22.756], [4.017, 0.667, 20.285], [0.593, 2.777, 24.16], [7.827, 1.332, 20.45], [9.344, 6.726, 24.507], [0.6, 9.661, 19.899], [9.343, 5.357, 23.039], [2.343, 5.364, 23.044], [3.782, 7.138, 20.17], [5.921, 0.606, 20.958], [5.846, 3.923, 24.578], [4.538, 5.962, 15.594], [1.854, 8.031, 20.169], [5.841, 6.729, 24.506], [0.595, 1.528, 22.573], [7.593, 2.775, 24.156], [3.245, 2.743, 20.077], [6.854, 8.596, 19.875], [9.342, 9.167, 24.565], [7.052, 2.65, 17.041], [5.748, 9.364, 18.367], [9.345, 0.114, 23.049], [2.63, 6.137, 18.502], [7.591, 6.77, 22.552], [5.018, 3.881, 19.967], [0.412, 4.251, 19.291], [7.116, 8.289, 17.072], [4.68, 6.721, 12.609], [6.126, 5.641, 14.234], [0.58, 9.382, 12.799], [6.193, 0.167, 16.407], [0.814, 0.838, 16.739], [3.966, 2.09, 12.808], [0.836, 2.329, 20.597], [0.657, 9.222, 17.835], [9.018, 0.77, 16.451], [7.952, 1.178, 10.196], [8.0, 9.573, 15.462], [2.352, 3.917, 18.165], [4.222, 9.179, 19.907], [9.61, 8.048, 16.056], [5.01, 2.314, 16.593], [7.732, 5.686, 15.646], [5.008, 8.791, 12.341], [9.053, 2.284, 18.582]]}, "structure_after_r2SCAN": {"cell_angstrom": [10.5, 10.5, 30.0], "elements": "O O Si Si Si Si O Si O O O Si O O O O O O O O Si Si Si Si O O O O O O O Si O O O O O O Si O Si O O O Si Si Si Si O O Si Si Si O O O Si O O O O O O Si Si Si O O O O O O Hf O O O Hf O Hf O O Hf Hf O Hf O O O O Hf O Hf Hf O O O O O O O O O O O O O O O O Hf O O Hf Hf O Hf O O O O Hf Hf Hf O Hf Hf Hf Hf O O O O O O Hf O O O O Hf Hf O O Hf O O O Tb Tb O Tb O Tb O O O Tb Tb O O Tb O Tb O", "tags": "01000011111001110101001001000010001001101101101111101111101100010011000011211122222122212221112211222121211111121222211212121221121122211211212111111111111111111111", "positions_angstrom": [[1.488, 1.186, 7.221], [9.352, 9.234, 10.853], [5.208, 3.607, 6.565], [2.001, 6.512, 8.786], [0.108, 1.765, 7.915], [2.524, 10.424, 6.995], [1.145, 3.175, 10.964], [8.42, 8.866, 12.216], [3.369, 9.876, 13.376], [7.568, 3.854, 19.835], [6.672, 2.26, 12.254], [10.142, 4.735, 8.215], [2.964, 9.984, 8.514], [2.833, 3.208, 16.684], [6.308, 9.9, 14.288], [9.231, 9.661, 13.374], [0.076, 7.246, 5.421], [8.986, 3.242, 11.687], [6.92, 10.474, 6.434], [5.606, 4.704, 12.434], [5.449, 0.636, 6.767], [6.545, 5.991, 6.707], [4.413, 5.648, 11.808], [3.738, 6.014, 6.43], [5.057, 3.62, 8.181], [6.746, 3.737, 10.089], [7.717, 6.801, 5.951], [5.443, 2.107, 6.088], [2.614, 6.814, 5.597], [1.752, 9.341, 6.063], [2.099, 6.965, 10.323], [5.653, 4.68, 9.245], [9.348, 0.839, 7.406], [1.266, 7.563, 7.79], [4.658, 9.696, 10.521], [9.539, 5.99, 7.395], [3.376, 6.123, 8.015], [4.407, 1.228, 15.159], [10.249, 4.027, 10.981], [9.103, 8.836, 6.536], [1.005, 8.671, 16.956], [0.435, 1.382, 9.471], [10.342, 3.314, 7.435], [7.714, 7.561, 12.77], [7.61, 2.662, 10.97], [9.23, 7.217, 6.351], [5.591, 3.191, 13.068], [5.487, 10.584, 15.481], [4.605, 5.393, 10.22], [9.413, 4.35, 9.595], [1.659, 1.657, 10.568], [4.172, 0.146, 9.393], [1.6, 6.31, 11.765], [1.549, 0.809, 11.97], [0.23, 5.419, 11.662], [1.31, 7.525, 12.743], [8.579, 2.424, 17.338], [7.96, 9.428, 8.631], [3.194, 1.447, 10.004], [7.174, 9.722, 11.434], [6.523, 4.466, 6.139], [3.907, 4.44, 6.002], [3.986, 0.092, 6.248], [8.132, 10.131, 10.12], [1.427, 7.761, 6.173], [8.323, 10.082, 7.204], [6.048, 3.611, 14.554], [2.867, 5.36, 12.204], [5.176, 6.732, 6.24], [1.083, 5.178, 8.826], [6.45, 5.825, 8.357], [5.37, 0.556, 8.387], [8.576, 7.877, 20.456], [4.896, 9.605, 16.63], [8.208, 4.966, 22.761], [8.491, 6.583, 18.831], [4.211, 7.721, 16.869], [9.983, 6.235, 20.906], [8.209, 8.747, 24.14], [1.213, 7.5, 22.558], [4.708, 4.972, 22.77], [6.459, 6.083, 23.044], [4.706, 8.75, 24.145], [10.004, 0.785, 20.919], [6.459, 0.839, 23.052], [1.208, 4.971, 22.77], [9.958, 2.201, 24.532], [2.383, 8.326, 16.222], [2.957, 2.206, 24.54], [4.708, 3.502, 24.164], [6.458, 2.203, 24.53], [1.307, 7.088, 20.029], [9.488, 4.775, 19.382], [8.141, 1.324, 18.542], [2.958, 9.898, 24.576], [2.958, 4.651, 24.583], [1.343, 1.765, 19.061], [2.754, 0.962, 20.963], [9.955, 4.646, 24.582], [1.211, 10.225, 22.76], [4.701, 2.253, 22.577], [1.431, 0.841, 14.844], [2.957, 7.456, 24.523], [10.364, 8.699, 20.213], [8.207, 2.248, 22.575], [9.885, 3.438, 20.766], [5.187, 4.8, 18.037], [5.255, 1.437, 18.445], [6.075, 6.346, 20.736], [2.963, 1.228, 13.658], [10.959, 7.432, 17.913], [4.696, 7.501, 22.559], [8.901, 7.449, 16.999], [1.21, 8.748, 24.145], [6.46, 9.894, 24.572], [2.958, 0.844, 23.058], [8.208, 10.221, 22.754], [2.99, 6.289, 20.934], [5.492, 8.001, 18.468], [4.706, 10.225, 22.76], [4.657, 1.34, 20.288], [1.208, 3.501, 24.164], [8.417, 1.986, 20.453], [9.959, 7.451, 24.512], [1.153, 10.41, 19.94], [9.958, 6.082, 23.044], [2.958, 6.088, 23.049], [4.381, 7.863, 20.163], [6.546, 1.308, 20.967], [6.461, 4.648, 24.582], [5.065, 6.693, 15.515], [2.462, 8.795, 20.145], [6.456, 7.454, 24.51], [1.21, 2.253, 22.577], [8.208, 3.499, 24.16], [3.973, 3.474, 20.036], [7.571, 9.348, 19.8], [9.957, 9.892, 24.57], [7.42, 3.405, 16.934], [6.353, 10.026, 18.318], [9.96, 0.838, 23.053], [3.182, 6.9, 18.496], [8.206, 7.495, 22.556], [5.736, 4.598, 19.848], [1.08, 5.025, 19.302], [7.733, 9.023, 17.029], [4.906, 7.016, 12.46], [6.62, 6.062, 14.168], [0.991, 9.496, 13.337], [6.645, 0.834, 16.356], [1.134, 1.771, 16.858], [4.106, 2.632, 12.853], [1.61, 3.164, 20.662], [1.093, 10.042, 17.859], [9.416, 1.559, 16.229], [8.023, 1.273, 10.141], [8.461, 10.311, 15.343], [2.98, 4.674, 18.16], [4.899, 9.857, 19.967], [10.225, 8.796, 15.912], [5.377, 2.89, 16.553], [8.243, 6.401, 15.609], [5.21, 9.094, 12.433], [9.808, 3.368, 17.95]]}, "notes_on_the_results": {"known_limit": "Where our DFT code holds a lanthanide's 4f shell in the core, it uses pslibrary's PAW files with an added f projector. That projector was set by agreement with VASP, so a repeat in VASP isn't wholly independent. "}, "run_times": ["melt and quench of 2 cells with the learned potential PET-MAD, 64 runs (164 atoms): 2,140 to 5,360 s each on 4 vCPUs (AMD EPYC, Intel Xeon).", "r²SCAN relaxation in our DFT code, 128 runs (164 atoms): 125 to 1,209 s each on 16 vCPUs (AMD EPYC, Intel Xeon).", "HSE06 single point in our DFT code, 4 runs (164 atoms): 485 to 1,834 s each on 16 vCPUs (AMD EPYC, Intel Xeon)."]}